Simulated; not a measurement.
{"title": "On α-PdCl₂(110), one Pd atom takes 1 en", "sort": "ligand addition", "process": "A model of a step in thermal atomic layer etching. Materials and reagents are varied systematically, so this pair needn't be a known or workable etch.", "surface": "α-PdCl₂(110). The reacting atom is one of the top Pd atoms, chosen for its low coordination. It starts with 4 Cl as neighbours, of which no Cl is terminal.", "notation": "Each energy is that of its equation's right side less the left, so it's negative where energy is released. What isn't in square brackets is a gas. en is ethylenediamine.", "series": [{"series": "On chlorides, heavier halides and chlorinated surfaces, a metal atom takes 1 en", "what_changes": "the surface", "here": "α-PdCl₂(110)"}, {"series": "On α-PdCl₂(110), one Pd atom takes 1 of a neutral base", "what_changes": "the ligand", "here": "en"}], "method": {"slab": "The slab was cut from the crystal, at r²SCAN+rVV10's lattice, as a stoichiometric and nonpolar one whose ending the learned potential PET-MAD chose. Both its sides were relaxed in r²SCAN+rVV10 before its lowest atoms were held. For this record DFT relaxed all but the 20 held atoms of the slab's 72 (Pd₂₄Cl₄₈), in a periodic cell of 13.30 by 13.30 Å at 61° (1.55 nm²) that is 30 Å high.", "dft": "Plane-wave PAW DFT in our DFT code, with a cutoff of 570 eV (around which the plane waves fade out), a 2×2 mesh of k-points shifted from Γ by 0.5 and 0.5 of a step, Gaussian smearing of 0.02 eV and a dipole correction. Each gas is one molecule in a box, at the same cutoff. Structures were converged on r²SCAN+rVV10's own forces, to 0.03 eV/Å unless a doubt says otherwise, by our optimiser, in which a learned potential only chooses the next point. Each energy is then a single point with a search for lower electronic states, magnetic ones included. The values in HSE06-D3(BJ), rev-vdW-DF2 and RPBE are such single points on r²SCAN+rVV10's structures, and not those methods' own minima or saddles. RPBE has no dispersion term, so can put a state that dispersion binds, as it does a large adsorbed molecule, far too high.", "search": "Each changed surface was searched with the potential PET-MAD-S 1.6, learned from r²SCAN without spin, with D3(BJ) added, in 144 to 624 relaxations from random starts, short hot dynamics, ligands placed anew and hops of anions. Only forms in which every ligand is whole and bonded to the reacting atom, and no other metal atom has moved by over 1.6 Å, were counted. Those counts include a deeper search, from new starts and with more moves of anions, for the surface without its Pd atom and 2 Cl. The vacancy was also searched without the limit on moves. Molecules' shapes and spins were searched with the learned potential OrbMol-v2. DFT relaxed the lowest one or few of each, and its own lowest is given. A lower form may exist.", "crystal": "The bulk crystal is PdCl₂ in the space group Pnnm, relaxed in r²SCAN+rVV10, with a 6×2×6 mesh of k-points."}, "known_errors": ["This sort of step hasn't been checked against measurements on surfaces.", "A search with twice the effort and another seed led DFT to a form of one of the changed surfaces over 0.1 eV lower in 11 of 46 repeated cases (by up to 1.33 eV). Those repeats were made without any deeper search. On halides, slabs with 1.5 to 2.1 times the atoms changed 12 cases' energies by 0.076 eV on average (2.1% of their mean size), and by at most 0.22. VASP, on the same structures and where it found the same total moments, changed 26 cases' energies by 0.035 eV on average (1.3% of their mean size), and by at most 0.18. A finer k-mesh changed 24 cases' energies by 0.007 eV on average (0.2% of their mean size), and by at most 0.08.", "With two or more ligands on the atom, one search alone can miss a far lower form. ", "Molecules and crystals passed our check of the changes between like cases, against measured or tabulated enthalpies, which include the vibrations that these energies lack. r²SCAN+rVV10's mean errors, with their shares of the enthalpies' mean size, were 0.17 eV (5%) for 19 sublimations of halides, 0.10 eV (9%) for 13 gaseous dimers and adducts, 0.31 eV (33%) for 9 gas reactions that each exchange two to four F for Cl (half of it from InF₃ alone) and 0.33 eV (35%) for 4 reactions that form gaseous acetylacetonates. In the first two groups its values mostly lie above the enthalpies. On r²SCAN+rVV10's structures the four shares were 4, 8, 50 and 52% in HSE06-D3(BJ); 11, 10, 39 and 46% in rev-vdW-DF2; 43, 42, 41 and 53% in RPBE; 4, 5, 35 and 24% in ωB97M-V.", "Energies are electronic ones, extrapolated to no smearing, with no zero-point, thermal or entropy terms and no spin–orbit coupling. They hold for this slab and coverage, and the slab's size wasn't varied for this case.", "These are differences between minima. No barrier was calculated, nor any decomposition of the ligands, and each gas is the one written molecule, though some would condense or form larger ones."], "values": [{"quantity": "energy to take up the last ligand", "definition": "[the starting surface] + en → [the surface with 1 en on its Pd atom]", "eV": {"r²SCAN+rVV10": -1.57, "HSE06-D3(BJ)": -1.39, "rev-vdW-DF2": -1.5, "RPBE": -0.75}, "agreement": "The 3 methods with dispersion agree on the sign, and span 0.18 eV, or 11% of r²SCAN+rVV10's value. RPBE, without dispersion, has the same sign as r²SCAN+rVV10."}, {"quantity": "energy for the atom to leave with its ligands", "definition": "[the surface with 1 en on its Pd atom] → [the surface without its Pd atom and 2 Cl] + PdCl₂(en)", "eV": {"r²SCAN+rVV10": 3.66, "HSE06-D3(BJ)": 3.88, "rev-vdW-DF2": 3.13, "RPBE": 0.78}, "agreement": "The 3 methods with dispersion agree on the sign, and span 0.75 eV, or 20% of r²SCAN+rVV10's value. RPBE, without dispersion, has the same sign as r²SCAN+rVV10."}, {"quantity": "energy for the atom to leave as its plain halide", "definition": "[the starting surface] → [the surface without its Pd atom and 2 Cl] + PdCl₂", "eV": {"r²SCAN+rVV10": 5.25, "HSE06-D3(BJ)": 5.58, "rev-vdW-DF2": 4.62, "RPBE": 2.37}, "agreement": "The 3 methods with dispersion agree on the sign, and span 0.96 eV, or 18% of r²SCAN+rVV10's value. RPBE, without dispersion, has the same sign as r²SCAN+rVV10."}, {"quantity": "energy of the whole removal from this site", "definition": "[the starting surface] + en → [the surface without its Pd atom and 2 Cl] + PdCl₂(en)", "eV": {"r²SCAN+rVV10": 2.09, "HSE06-D3(BJ)": 2.49, "rev-vdW-DF2": 1.63, "RPBE": 0.03}, "agreement": "The 3 methods with dispersion agree on the sign, and span 0.86 eV, or 41% of r²SCAN+rVV10's value."}, {"quantity": "energy of the vacancy's healing", "definition": "[the surface without its Pd atom and 2 Cl] → [the surface without its Pd atom and 2 Cl, with its other metal atoms free to change sites]", "eV": {"r²SCAN+rVV10": -1.26, "HSE06-D3(BJ)": -1.17, "rev-vdW-DF2": -1.23, "RPBE": -1.37}, "agreement": "The 3 methods with dispersion agree on the sign, and span 0.09 eV, or 7% of r²SCAN+rVV10's value. RPBE, without dispersion, has the same sign as r²SCAN+rVV10."}, {"quantity": "energy of the whole removal from the bulk crystal", "definition": "[one Pd atom's share of the bulk crystal] + en → PdCl₂(en)", "eV": {"r²SCAN+rVV10": -0.2, "HSE06-D3(BJ)": -0.05, "rev-vdW-DF2": -0.3, "RPBE": -0.87}, "agreement": "The 3 methods with dispersion agree on the sign, and span 0.25 eV, or 125% of r²SCAN+rVV10's value. RPBE, without dispersion, has the same sign as r²SCAN+rVV10."}], "notes": ["For PdCl₂, a form whose total moment is 2 μB smaller lies only 0.21 eV higher in r²SCAN+rVV10. The other methods didn't calculate it.", "The energies of leaving and removal are to the vacancy at the atom's own site. Adding the energy of healing gives them once its neighbours have moved."], "states": {"about": "All of these are r²SCAN+rVV10's, unless a key names another method. An atom's number is its place in the cell, and a bonded neighbour is any atom within about 1.3 times the sum of the covalent radii. Atoms' moments are Hirshfeld's. A slab's gap and edges are those of the whole thin slab at its k-points, surface states and underside included, so they aren't the material's own. Those points omit Γ, so they can overstate even the slab's gap, and serve only to compare states. Where a molecule has no bound empty level, its LUMO is a state of its box. The dipole is the whole cell's, and is positive where its positive end is on top. Numbers differ from state to state. Positions are those of the reacting atom, its ligands and their bonded neighbours, or of the atoms around a vacancy, with the vacuum along +z.", "each": [{"state": "the starting surface", "formula": "Pd₂₄Cl₄₈", "bonded_neighbours_Å": {"Pd15": "Cl58 2.31, Cl59 2.31, Cl60 2.31, Cl69 2.31"}, "bonds_that_tie_it_to_the_surface_Å": {"Pd15": [2.31, 2.31, 2.31, 2.31]}, "bader_charges_e": {"Pd15": 0.69}, "gap_eV": {"r²SCAN+rVV10": 1.17, "HSE06-D3(BJ)": 2.55}, "band_edges_from_the_vacuum_eV": {"r²SCAN+rVV10": {"highest_filled": -6.67, "lowest_empty": -5.5}, "HSE06-D3(BJ)": {"highest_filled": -7.51, "lowest_empty": -4.96}}, "dipole_e_Å": 0.0, "positions_Å": "Pd15 13.48 4.01 14.07; Cl58 12.97 1.76 14.23; Cl59 11.26 4.66 14.22; Cl60 13.98 6.27 14.00; Cl69 15.70 3.36 14.00"}, {"state": "the surface with 1 en on its Pd atom", "formula": "Pd₂₄C₂H₈N₂Cl₄₈", "other_starts_relaxed_by_dft_lie_higher_by_eV": [0.01, 0.02, 0.16], "bonded_neighbours_Å": {"Pd15": "N73 2.05, N76 2.05, Cl59 2.31, Cl58 2.31"}, "bonds_that_tie_it_to_the_surface_Å": {"Pd15": [2.31, 2.31]}, "ligands'_bonds_to_metal_atoms_Å": ["en: N73–Pd15 2.05, N76–Pd15 2.05"], "rise_from_its_starting_place_Å": 1.41, "bader_charges_e": {"Pd15": 0.73, "N73": -1.03, "N76": -1.01, "sum over the ligands": 0.49}, "gap_eV": {"r²SCAN+rVV10": 1.13, "HSE06-D3(BJ)": 2.49}, "band_edges_from_the_vacuum_eV": {"r²SCAN+rVV10": {"highest_filled": -4.93, "lowest_empty": -3.8}, "HSE06-D3(BJ)": {"highest_filled": -5.74, "lowest_empty": -3.25}}, "dipole_e_Å": 1.49, "positions_Å": "Pd15 12.84 3.64 15.48; Cl58 12.89 1.70 14.23; Cl59 11.18 4.62 14.21; N73 12.94 5.30 16.69; C74 13.77 5.01 17.87; C75 14.91 4.13 17.40; N76 14.33 2.95 16.72; H77 12.02 5.68 16.93; H78 13.40 5.98 16.05; H79 14.15 5.93 18.33; H80 13.15 4.48 18.60; H81 15.55 3.83 18.23; H82 15.52 4.65 16.66; H83 15.02 2.51 16.11; H84 13.97 2.26 17.37"}, {"state": "en", "formula": "C₂H₈N₂", "other_starts_relaxed_by_dft_lie_higher_by_eV": [0.15], "bader_charges_e": {"N4": -1.04}}, {"state": "the surface without its Pd atom and 2 Cl", "formula": "Pd₂₃Cl₄₆", "other_starts_relaxed_by_dft_lie_higher_by_eV": [0.06, 0.14, 0.23, 0.41], "bonded_neighbours_Å": {"Cl57": "Pd16 2.24", "Cl66": "Pd21 2.24", "Pd16": "Cl57 2.24, Cl60 2.31, Cl59 2.38, Cl41 2.42", "Pd21": "Cl66 2.24, Cl65 2.31, Cl62 2.38, Cl40 2.42"}, "gap_eV": {"r²SCAN+rVV10": 0.56, "HSE06-D3(BJ)": 1.68}, "dipole_e_Å": -0.51, "positions_Å": "Pd16 12.09 7.14 13.87; Pd21 15.55 1.28 13.87; Cl57 14.22 6.67 14.40; Cl66 16.16 3.37 14.40"}, {"state": "PdCl₂(en)", "formula": "PdC₂H₈N₂Cl₂", "other_starts_relaxed_by_dft_lie_higher_by_eV": [1.04], "bonded_neighbours_Å": {"Pd1": "N4 2.07, N7 2.07, Cl3 2.27, Cl2 2.27"}, "bader_charges_e": {"Pd1": 0.66, "Cl2": -0.55, "Cl3": -0.55, "N4": -1.01, "N7": -1.01}, "homo_lumo_gap_eV": {"r²SCAN+rVV10": 2.73, "HSE06-D3(BJ)": 4.06}, "positions_Å": "Pd1 8.47 9.42 9.44; Cl2 6.73 10.41 10.51; Cl3 10.13 10.63 10.40; N4 7.12 8.22 8.44; C5 7.88 7.11 7.83; C6 9.19 7.65 7.29; N7 9.89 8.37 8.37; H8 6.66 8.79 7.74; H9 6.41 7.91 9.09; H10 8.08 6.38 8.62; H11 7.32 6.60 7.04; H12 9.80 6.84 6.87; H13 8.99 8.37 6.49; H14 10.59 9.02 8.03; H15 10.36 7.74 9.02"}, {"state": "PdCl₂", "formula": "PdCl₂", "other_starts_relaxed_by_dft_lie_higher_by_eV": [0.21], "bonded_neighbours_Å": {"Pd1": "Cl2 2.18, Cl3 2.18"}, "bader_charges_e": {"Pd1": 0.68, "Cl3": -0.34}, "moments_muB": {"molecule": 2.0, "Pd1": 1.11, "Cl2": 0.44, "Cl3": 0.44}}, {"state": "the surface without its Pd atom and 2 Cl, with its other metal atoms free to change sites", "formula": "Pd₂₃Cl₄₆", "other_starts_relaxed_by_dft_lie_higher_by_eV": [0.2], "bonded_neighbours_Å": {"Pd7": "Cl54 2.34, Cl42 2.34, Cl66 2.35, Cl57 2.35", "Cl66": "Pd21 2.31, Pd7 2.35", "Cl57": "Pd16 2.31, Pd7 2.35", "Pd21": "Cl66 2.31, Cl40 2.32, Cl62 2.32, Cl65 2.35", "Pd16": "Cl57 2.31, Cl41 2.32, Cl59 2.32, Cl60 2.35"}, "gap_eV": {"r²SCAN+rVV10": 1.15, "HSE06-D3(BJ)": 2.52}, "dipole_e_Å": -0.06}]}, "run_times": ["r²SCAN+rVV10 relaxation in our DFT code, with the learned potential PET-MAD choosing the steps, 12 runs (69 to 84 atoms): 73 to 345 s each on 16 vCPUs (AMD EPYC, Intel Xeon).", "r²SCAN+rVV10 single point in our DFT code, with a search for lower electronic states, 12 runs (69 to 84 atoms): 281 to 977 s each on 16 vCPUs (AMD EPYC, Intel Xeon, Intel Xeon 6975P-C).", "search for low forms with the learned potential PET-MAD and D3(BJ), 5 runs (69 to 84 atoms): 619 to 2,567 s each on 16 vCPUs (AMD EPYC, Intel Xeon).", "search for low forms with the learned potential PET-MAD and D3(BJ) (72 atoms): 935 s on 32 vCPUs (AMD EPYC).", "rev-vdW-DF2 single point in our DFT code, with a search for lower electronic states, 4 runs (69 to 84 atoms): 170 to 235 s each on 16 vCPUs (AMD EPYC).", "RPBE single point in our DFT code, with a search for lower electronic states, 4 runs (69 to 84 atoms): 154 to 268 s each on 16 vCPUs (AMD EPYC).", "HSE06-D3(BJ) single point in our DFT code, with a search for lower electronic states, 2 runs (69 to 72 atoms): 30 to 31 s each on one H200.", "HSE06-D3(BJ) single point in our DFT code, with a search for lower electronic states, 2 runs (69 to 84 atoms): 38 to 82 s each on one H100.", "search for a molecule's low forms with the learned potential OrbMol-v2, 3 runs (3 to 15 atoms): 14 to 41 s each on 8 vCPUs (AMD EPYC, Intel Xeon).", "r²SCAN+rVV10 relaxation of a molecule in our DFT code, with the learned potential OrbMol-v2 choosing the steps, 6 runs (3 to 15 atoms): 16 to 133 s each on 16 vCPUs (AMD EPYC).", "r²SCAN+rVV10 single point of a molecule in our DFT code, with a search for lower electronic states, 5 runs (3 to 15 atoms): 40 to 174 s each on 8 vCPUs (AMD EPYC).", "rev-vdW-DF2 single point of a molecule in our DFT code, with a search for lower electronic states, 3 runs (3 to 15 atoms): 26 to 48 s each on 8 vCPUs (AMD EPYC).", "RPBE single point of a molecule in our DFT code, with a search for lower electronic states, 3 runs (3 to 15 atoms): 15 to 41 s each on 8 vCPUs (AMD EPYC).", "HSE06-D3(BJ) single point of a molecule in our DFT code, with a search for lower electronic states (12 atoms): 32 s on 8 vCPUs (AMD EPYC).", "ωB97M-V single point of a molecule in our DFT code, with a search for lower electronic states (12 atoms): 86 s on 8 vCPUs (AMD EPYC).", "r²SCAN+rVV10 single point of a molecule in our DFT code, with a search for lower electronic states (15 atoms): 123 s on 16 vCPUs (Intel Xeon 6975P-C).", "HSE06-D3(BJ) single point of a molecule in our DFT code, with a search for lower electronic states (15 atoms): 11 s on one H100.", "ωB97M-V single point of a molecule in our DFT code, with a search for lower electronic states (15 atoms): 25 s on one H100.", "HSE06-D3(BJ) single point of a molecule in our DFT code, with a search for lower electronic states (3 atoms): 18 s on one H200.", "ωB97M-V single point of a molecule in our DFT code, with a search for lower electronic states (3 atoms): 37 s on one H200.", "r²SCAN+rVV10 single point of the bulk crystal in our DFT code, with a search for lower electronic states (6 atoms): 10 s on 16 vCPUs (AMD EPYC).", "rev-vdW-DF2 single point of the bulk crystal in our DFT code, with a search for lower electronic states (6 atoms): 7 s on 16 vCPUs (AMD EPYC).", "RPBE single point of the bulk crystal in our DFT code, with a search for lower electronic states (6 atoms): 5 s on 16 vCPUs (AMD EPYC).", "HSE06-D3(BJ) single point of the bulk crystal in our DFT code, with a search for lower electronic states (6 atoms): 12 s on one H200."]}